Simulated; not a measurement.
{"series": "Guests in place of Si at the Σ5 (210)[001] symmetric tilt boundary of Si (diamond)", "what_changes": "the guest or its charge", "about": "These values are gathered from the members' own records, and the series may have further members that aren't given here. A pair of members is compared in the methods that have both. The methods disagree on it if two put it in opposite orders, each by more than any stated margin, and it's otherwise too close to tell if one is within that margin. Signs are counted likewise. A percentage is null where the mean size is within the margin. Agreement between methods doesn't show that they're right.", "quantities": [{"quantity": "segregation energy, in eV: the guest's lowest form at the boundary less its lowest in the bulk, so negative where it's bound", "methods_and_checks": ["r²SCAN relaxations, from a learned potential's search, with the other methods as single points on those structures, scaled to their own lattices. They're at 0 K, with one guest in a small periodic cell. DD-PBE0 is the dielectric-dependent hybrid, with 8.5% of exact exchange, from r²SCAN's ε∞ of the crystal. A guest is kept to its named sort of site, in the bulk too, though it may prefer another. In our tests on 11 cases in semiconductors, twice the area moved the lowest segregation energy by 0.02 eV on average (5% of the mean size, and at most 0.15 eV). Harder searches on other potentials found a form over 0.05 eV lower, in the bulk or at the boundary, in none of 20 random cases. Too few measurements could be compared to pass or fail our segregation energies in semiconductors. The mean error of r²SCAN was 0.62 eV for 3 enthalpies in polycrystalline Si (52% of their size, with all of ours too weakly bound). The median of three of our higher-energy boundaries stood for a polycrystal."], "members": [{"member": "B in place of Si, at charge -1", "r²SCAN": -0.16, "HSE06": -0.17, "DD-PBE0": -0.16, "PBEsol": -0.14}, {"member": "B in place of Si, at charge 0", "note": "In r²SCAN, in the perfect crystal, an electron or hole lies mostly in the host's states and not at the guest, so the energy depends on the cell's size and k-points. In r²SCAN, HSE06, DD-PBE0 and PBEsol, in a grain's middle and at the boundary, an electron or hole lies mostly in the host's states and not at the guest, so the energy depends on the cell's size and k-points. In DD-PBE0, in a grain's middle and at the boundary, the program questioned a state or an energy (uneven_filling).", "r²SCAN": -0.15, "HSE06": -0.16, "DD-PBE0": -0.15, "PBEsol": -0.13}, {"member": "C in place of Si, at charge 0", "r²SCAN": -0.43, "HSE06": -0.44, "DD-PBE0": -0.42, "PBEsol": -0.38}, {"member": "Cu in place of Si, at charge 0", "r²SCAN": -0.78, "HSE06": -0.97, "DD-PBE0": -0.85, "PBEsol": -0.72}, {"member": "As in place of Si, at charge 0", "note": "In r²SCAN, in the perfect crystal, an electron or hole lies mostly in the host's states and not at the guest, so the energy depends on the cell's size and k-points. In r²SCAN, HSE06, DD-PBE0 and PBEsol, in a grain's middle and at the boundary, an electron or hole lies mostly in the host's states and not at the guest, so the energy depends on the cell's size and k-points. In DD-PBE0, in a grain's middle and at the boundary, the program questioned a state or an energy (uneven_filling).", "r²SCAN": -0.11, "HSE06": -0.1, "DD-PBE0": -0.1, "PBEsol": -0.09}, {"member": "As in place of Si, at charge +1", "r²SCAN": -0.14, "HSE06": -0.13, "DD-PBE0": -0.13, "PBEsol": -0.12}, {"member": "Au in place of Si, at charge 0", "r²SCAN": -0.69, "HSE06": -0.84, "DD-PBE0": -0.77, "PBEsol": -0.68}], "agreement": {"margin": 0.05, "all methods": {"on_each_member's_sign": {"agree": 7, "disagree": 0}, "on_each_pair's_order": {"agree": 14, "disagree": 0, "too_close_to_tell": 7}}, "HSE06 against r²SCAN": {"on_each_member's_sign": {"agree": 7, "disagree": 0}, "on_each_pair's_order": {"agree": 15, "disagree": 0, "too_close_to_tell": 6}, "mean_difference": -0.05, "mean_absolute_difference_as_percent_of_the_mean_size": 15.9, "mean_absolute_difference_in_changes_between_members_as_percent_of_their_mean_size": 27.1}, "DD-PBE0 against r²SCAN": {"on_each_member's_sign": {"agree": 7, "disagree": 0}, "on_each_pair's_order": {"agree": 15, "disagree": 0, "too_close_to_tell": 6}, "mean_difference": -0.0171, "mean_absolute_difference_as_percent_of_the_mean_size": 7.3, "mean_absolute_difference_in_changes_between_members_as_percent_of_their_mean_size": 13.0}, "PBEsol against r²SCAN": {"on_each_member's_sign": {"agree": 7, "disagree": 0}, "on_each_pair's_order": {"agree": 14, "disagree": 0, "too_close_to_tell": 7}, "mean_difference": 0.0286, "mean_absolute_difference_as_percent_of_the_mean_size": 8.1, "mean_absolute_difference_in_changes_between_members_as_percent_of_their_mean_size": 6.2}}}]}